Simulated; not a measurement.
{"formula": "MnSnBr4", "space_group": "C2/m", "property": "band gap", "method": {"name": "HSE06, without phonons or spin–orbit coupling, but for the values that name the coupling", "program": "dft", "known_error": "We have no test on such magnets, and in our tests on 44 magnetic insulators of 3d metals HSE06 missed the measured gap by 0.7 eV on average."}, "notes": ["Whether the gap is direct is judged in the zone of the magnetic cell, which is twice as large as the crystal's primitive cell and folds its bands.", "Excitations within a partly filled d shell can absorb light far below this gap.", "That is with the moments along c, and is only an estimate, since a magnet's band edges may be other states in the two methods.", "The remaining notes are on the crystal's structure and ground state.", "r²SCAN+U+rVV10 can choose the wrong magnetic order, or give one to a crystal that really has none."], "structure": {"cell": {"a": 14.281, "b": 4.029, "c": 7.253, "beta": 118.82}, "sites": [["Mn", "2a", 0, 0, 0], ["Sn", "2d", 0, 0.5, 0.5], ["Br", "4i", 0.1278, 0, 0.8237], ["Br", "4i", 0.3777, 0, 0.7368]], "relaxed_in": "r²SCAN+U+rVV10 (U = 1.7 eV on Mn)", "starting_structure": "a calculated one from the Alexandria database"}, "values": {"band_gap_eV": 3.04, "gap_type": "direct", "least_direct_gap_eV": 3.04, "band_gap_with_spin_orbit_eV": 2.98, "sizes_of_the_largest_moments_within_atomic_spheres_μB": {"Mn": 4.57}}, "ground_state": {"method": "r²SCAN+U+rVV10", "program": "dft", "energy_above_hull_meV_per_atom": 43, "band_gap_eV": 2.57, "band_gap_with_spin_orbit_eV": 2.51, "magnetic_order": "antiferromagnetic"}, "notes_on_the_results": {"notes": ["The gap with spin–orbit coupling is HSE06's, less the 0.06 eV that the coupling takes from the gap in r²SCAN+U+rVV10 on this structure."]}, "run_times": {"this_property": ["HSE06 single point with band energies (12 atoms, 30 k-points, bands at 4 k-points, spin-polarised): 19 s on 16 vCPUs (AMD EPYC).", "PBEsol+U single point (12 atoms, 12 k-points, spin-polarised): 9 s on 4 vCPUs (Intel Xeon).", "HSE06 single point (12 atoms, 30 k-points, spin-polarised): 25 s on 16 vCPUs (Intel Xeon).", "Together these used 12 vCPU-minutes."]}}